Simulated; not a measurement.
{"formula": "CdP2", "space_group": "P4_32_12", "property": "relaxed structure and ground state", "method": {"name": "r²SCAN+D4", "program": "dft", "in_general": "The crystal is relaxed with density functional theory in a plane-wave PAW code, using r²SCAN+D4, with spin. That is r²SCAN, a meta-GGA functional, with the D4 correction for dispersion forces. DFT starts from a learned potential's guess (PET-MAD or PET-OMat) where that lies near the starting structure, and from the starting structure too where the guess goes far. A few collinear magnetic orders are tried wherever a moment survives, and the relaxation keeps the starting symmetry unless such an order lowers it. All this is at 0 K, for perfectly ordered crystals, without zero-point energy, spin–orbit coupling or a Hubbard U. D4 adds an attraction between pairs of atoms, whose strength goes by their elements, their numbers of neighbours and their estimated charges, and a term for triples. For many elements the pairs' strength can change abruptly with the number of neighbours, which put steps of up to 40 meV per atom in the energies of their measured crystals as we scaled the cells. Such steps turned up with Be, Na, Mg, K, Ca, Cr, Mn, Fe, Co, Ni, Rb, Sr, Tc, Ru, Pd, In, Sn, Cs, Ba, Eu, Re, Os, Tl and Pb, though seldom with some of them. Smaller ones, of up to about 7 meV per atom, also turned up with some of the other elements, most often Mo and W."}, "structure": {"cell": {"a": 5.293, "c": 19.765}, "sites": [["Cd", "8b", 0.1256, 0.3481, 0.2018], ["P", "8b", 0.0209, 0.0222, 0.6261], ["P", "8b", 0.1924, 0.7155, 0.4349]], "relaxed_in": "r²SCAN+D4", "starting_structure": "a calculated one from the Materials Project", "before_relaxation": {"space_group": "P4_32_12", "cell": {"a": 5.316, "c": 19.846}, "sites": [["Cd", "8b", 0.127, 0.3465, 0.2016], ["P", "8b", 0.0197, 0.0243, 0.626], ["P", "8b", 0.1925, 0.7142, 0.4345]]}}, "values": {"volume_Å3_per_atom": 23.07, "density_g_per_cm3": 4.18, "formation_energy_eV_per_atom": -0.192, "band_gap_eV": 1.65, "least_direct_gap_eV": 1.81, "magnetic_order": "none"}, "notes_on_the_results": {"notes": ["Relaxed CdP₂: space group P4_32_12, 24 atoms in the primitive cell, 23.07 Å³ per atom, 4.18 g/cm³", "Neighbours: Cd has 4 P (1 at 2.54 and 3 at 2.59 Å) [CdP₄ tetrahedron, angles 98 to 125°]. P1 has 2 P at 2.17 and 2.21 Å (111° apart) and 2 Cd at 2.59 Å. P2 has 2 P at 2.17 and 2.21 Å (110° apart) and 2 Cd at 2.54 and 2.59 Å.", "Formation energy: −0.192 eV per atom, from hcp Cd (space group P6_3/mmc) and black P (space group Cmce; measured enthalpies usually start from red P or else from white P, which lies higher).", "Magnetism: no moments survive from a start with parallel spins.", "Band gap (r²SCAN+D4): 1.65 eV, indirect, from a point near k = (0.27, 0.27, 0) to a point near k = (0.07, 0.07, 0). The least direct gap is 1.81 eV, at a point near k = (0.04, 0.04, 0). Here k is in the reciprocal axes of the conventional cell."]}, "run_times": {"this_calculation": ["r²SCAN+D4 single point, 2 runs (24 atoms): 34 s (72 k-points) and 54 s (18 k-points, spin-polarised) on 4 vCPUs (AMD EPYC).", "r²SCAN+D4 relaxation (24 atoms, 18 k-points, 5 steps): 72 s on 4 vCPUs (AMD EPYC).", "r²SCAN+D4 single point with band energies, 2 runs (24 atoms, 18 k-points): 13 s (bands at 16 k-points) and 16 s (bands at 25 k-points) on 16 vCPUs (AMD EPYC).", "r²SCAN+D4 single point with band energies, 2 runs (24 atoms, 18 k-points, bands at 10 k-points): 36 to 38 s each on 4 vCPUs (AMD EPYC).", "Together these used 23 vCPU-minutes."]}}